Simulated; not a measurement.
{"formula": "TiNbCo", "space_group": "Cmcm", "property": "electric field gradients and quadrupole couplings", "method": {"name": "r²SCAN", "program": "dft", "known_error": "In our tests on 74 crystals, none a known magnet or with a U, 83 quadrupole couplings lay typically 10% from the measured ones, but small ones can be far off, and in four salts with nearly degenerate d orbitals Fe's Mössbauer splittings were mostly 1.6 to 3 times too large."}, "notes": ["The gradients are for atoms at rest. Vzz is the tensor's principal value of largest size. A coupling is the size of eQVzz/h, for the isotope's tabulated quadrupole moment Q (Stone, IAEA, INDC(NDS)-0833, 2021).", "The gradients are those of the magnetic state, whose order, uneven filling of the orbitals or slight distortion can give a site a gradient or an asymmetry that the structure's symmetry forbids. Where it makes a site's atoms differ, the largest is given. An NQR line leaves out the hyperfine field of that order, which would split it.", "The remaining notes are on the crystal's structure and ground state.", "r²SCAN puts the magnetic metals Cr, Fe and Co too low in energy beside many of their compounds, so one that has been made can seem unstable, most of all where that element is among its competing phases.", "r²SCAN can give a metal moments that are too large, or that the real one lacks, and can choose the wrong order."], "caution": "Some of these results are doubtful; see the notes after them.", "values": {"sites": {"Ti": {"Vzz_1e21_V_per_m2": 0.62, "asymmetry": 0.86, "isotope": "49Ti", "quadrupole_coupling_size_MHz": 3.72, "highest_NQR_line_MHz": 0.734}, "Nb": {"Vzz_1e21_V_per_m2": 0.92, "asymmetry": 0.51, "Vzz_axis": "along b", "isotope": "93Nb", "quadrupole_coupling_size_MHz": 7.13, "highest_NQR_line_MHz": 1.16}, "Co": {"Vzz_1e21_V_per_m2": -2.13, "asymmetry": 0.09, "isotope": "59Co", "quadrupole_coupling_size_MHz": 21.7, "highest_NQR_line_MHz": 4.64}}}, "structure": {"cell": {"a": 4.307, "b": 9.875, "c": 4.293}, "sites": [["Ti", "4c", 0, 0.095, 0.25], ["Nb", "4c", 0, 0.4071, 0.25], ["Co", "4c", 0, 0.7507, 0.25]], "relaxed_in": "r²SCAN", "starting_structure": "a calculated one from the Alexandria database"}, "ground_state": {"method": "r²SCAN", "program": "dft", "energy_above_hull_meV_per_atom": 104, "magnetic_order": "ferromagnetic"}, "notes_on_the_results": {"notes": ["By Löwdin's projections, Nb's d orbitals hold 4.51 electrons, and dxy + dx²−y² − (dxz + dyz)/2 − dz² is −0.05, with z along the axis of Vzz. These counts move charge from anions to cations, so they compare only between sites with like neighbours, and to about 0.03 electron. A positive imbalance makes Vzz more positive, but uneven p orbitals, which aren't counted, often outweigh it.", "At Ti and Co, a coarser mesh of k-points may change the gradient by up to a quarter, or by 0.04 × 10²¹ V/m² where it is small.", "Where the asymmetry is near 1, Vzz's sign and axis say little."]}, "run_times": {"this_property": ["r²SCAN single point with electric field gradients, 2 runs (6 atoms, spin-polarised): 37 s (2,048 k-points) and 67 s (4,500 k-points) on 16 vCPUs (AMD EPYC).", "r²SCAN single point (6 atoms, 1,024 k-points, spin-polarised): 3.0 min on 4 vCPUs (Intel Xeon).", "Together these used 40 vCPU-minutes."]}}